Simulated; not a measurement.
{"formula": "C21H14BrNO", "space_group": "P-1", "property": "effective masses", "method": {"name": "r²SCAN+rVV10 without spin–orbit coupling or phonons, as the bare bands' conductivity masses, averaged over each edge's carriers at 300 K", "program": "The DFT code and BoltzTraP2 26.3.1"}, "notes": ["A carrier's mass is the harmonic mean over directions.", "The distance to the next band is the least at one k-point, among the states within 0.1 eV of the edge.", "A density-of-states mass gives the effective density of states at 300 K, and can lie under the conductivity mass where a band isn't parabolic.", "Values are capped at 50 mₑ. A heavier mass is only rough, and the interpolation's noise can make it far too light.", "Coordinates of k are in the reciprocal axes of the conventional cell."], "caution": "The crystal's structure or ground state is in some doubt; see the notes after the results.", "structure": {"cell": {"a": 7.223, "b": 9.257, "c": 12.693, "alpha": 95.81, "beta": 98.66, "gamma": 112.07}, "sites": [["C", "2i", 0.0021, 0.3946, 0.2929], ["C", "2i", 0.0165, 0.1316, 0.3757], ["C", "2i", 0.0637, 0.8835, 0.733], ["C", "2i", 0.071, 0.7519, 0.7759], ["C", "2i", 0.0858, 0.4113, 0.4013], ["C", "2i", 0.0914, 0.2788, 0.4415], ["C", "2i", 0.1539, 0.7647, 0.8899], ["C", "2i", 0.204, 0.8885, 0.9711], ["C", "2i", 0.2172, 0.3564, 0.9281], ["C", "2i", 0.2466, 0.6132, 0.0122], ["C", "2i", 0.2619, 0.4704, 0.019], ["C", "2i", 0.2817, 0.8779, 0.079], ["C", "2i", 0.298, 0.7388, 0.0996], ["C", "2i", 0.318, 0.8183, 0.295], ["C", "2i", 0.349, 0.0121, 0.1679], ["C", "2i", 0.3769, 0.7224, 0.2119], ["C", "2i", 0.376, 0.985, 0.2754], ["C", "2i", 0.396, 0.1673, 0.1493], ["C", "2i", 0.4493, 0.112, 0.3601], ["C", "2i", 0.4715, 0.2932, 0.2351], ["C", "2i", 0.4976, 0.2656, 0.3407], ["H", "2i", 0.0082, 0.5037, 0.7385], ["H", "2i", 0.0222, 0.0293, 0.408], ["H", "2i", 0.1196, 0.9992, 0.7831], ["H", "2i", 0.1434, 0.5254, 0.4534], ["H", "2i", 0.1802, 0.9926, 0.9528], ["H", "2i", 0.1521, 0.7652, 0.289], ["H", "2i", 0.3175, 0.5986, 0.2219], ["H", "2i", 0.3142, 0.4452, 0.0964], ["H", "2i", 0.3807, 0.1904, 0.067], ["H", "2i", 0.3898, 0.8166, 0.3768], ["H", "2i", 0.4451, 0.6361, 0.5925], ["H", "2i", 0.4567, 0.2376, 0.7754], ["H", "2i", 0.4674, 0.0898, 0.4426], ["H", "2i", 0.4835, 0.5862, 0.78], ["O", "2i", 0.1786, 0.6317, 0.9107], ["N", "2i", 0.1814, 0.2597, 0.8528], ["Br", "2i", 0.2038, 0.2976, 0.5902]], "relaxed_in": "r²SCAN+rVV10", "starting_structure": "a measured one from the Crystallography Open Database"}, "values": {"electron_mass_mₑ": 5.6, "electron_masses_by_direction_mₑ": {"along [110]": 2.2, "at 9° from [101]": 17, "at 8° from [1−1−1]": 32}, "electron_density_of_states_mass_mₑ": 6.7, "effective_density_of_conduction_states_at_300_K_per_cm3": 4.3e+20, "conduction_bottom_at": "zone-boundary point k = (0.5, 0, 0)", "distance_to_the_next_conduction_band_eV": 0.18, "hole_mass_mₑ": 24, "hole_masses_by_direction_mₑ": {"along a": 10, "at 14° from [01−1]": "over 50", "at 18° from the normal to the ac plane": "over 50"}, "hole_density_of_states_mass_mₑ": 12, "effective_density_of_valence_states_at_300_K_per_cm3": 1.1e+21, "valence_top_at": "near k = (0.1, 0.29, 0.25)", "distance_to_the_next_valence_band_eV": 0.01}, "ground_state": {"method": "r²SCAN+rVV10", "program": "dft", "energy_above_hull_meV_per_atom": 256, "magnetic_order": "none"}, "notes_on_the_results": {"notes": ["Holes, whose edge lies at a point near k = (0.1, 0.29, 0.25): 10.5 mₑ along a, 62 at 14° from [01−1] and 82 at 18° from the normal to the ac plane, with a harmonic mean of 24.3. Their density-of-states mass, with all bands and valleys, is 12.3 mₑ. At the edge's own wavevector, the next band lies 0.17 eV lower. Among the states within 0.1 eV of the edge, that vertical distance falls to about 0.01 eV.", "The remaining notes are on the crystal's structure and ground state.", "In our tests on crystals of molecules, so narrow a gap in r²SCAN+rVV10 was typically 25 to 40% narrower than HSE06's, which may itself be too narrow."], "on_the_method": {"known_error": "We have no test on crystals of molecules or on bands as narrow as its electrons' and holes', whose masses depend strongly on the functional, and whose real carriers often hop as small polarons."}}, "run_times": {"this_property": ["r²SCAN+rVV10 single point with band energies, 6 runs (76 atoms, 18 k-points): from 12 s (bands at 1 k-point) to 98 s (bands at 320 k-points) on 16 vCPUs (AMD EPYC), summing to 5.1 min.", "BoltzTraP2, band interpolation and Boltzmann transport (76 atoms, 4 bands, 313 irreducible k-points): 3 s on 4 vCPUs (Intel Xeon).", "Together these used 82 vCPU-minutes."]}}